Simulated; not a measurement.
{"formula": "Co4PtAl5", "space_group": "P4/mmm", "property": "relaxed structure and formation energy", "method": {"name": "r²SCAN", "program": "dft", "known_error": "On magnetic metals in our tests, it missed measured formation enthalpies by 0.08 eV per atom and volumes by 2% on average. Its competing phases and elements may have used any of our builds. Put on one zero, their energies agreed within 0.13 meV per atom in nine of ten, but about one magnetic run in fifty ended in another state."}, "notes": ["A learned potential took the relaxation's first steps, and DFT finished it. No distortion of lower symmetry was looked for, except any that an order of spins or orbitals brings, so the crystal may be unstable against one.", "The values with spin–orbit coupling rest on a further run, with no atom moved and the spins started along c. All the others leave it out.", "The hull is built from a list of measured and predicted phases of these elements, in the same method. Most of those were relaxed by a learned potential and then loosely by DFT, which in a few left the potential's cell as it was.", "In our tests the cohesive energies of 22 transition metals missed by 0.4 eV per atom on average, and a compound carries its elements' errors in proportion.", "The states at the Fermi level are averaged over about 0.1 eV.", "A label such as Co1 counts that element's sites, in the structure's order.", "The formation energy is relative to ferromagnetic fcc Co (lower in r²SCAN than its usual form), fcc Pt and fcc Al.", "Our list of phases has no other structure of this formula, so none was compared.", "r²SCAN puts the magnetic metals Cr, Fe and Co too low in energy beside many of their compounds, so one that has been made can seem unstable, most of all where that element is among its competing phases. In our tests, the formation energies of CoSb, Co₂P, Zr₂Co, HfCo₂, FeGe, FeSi and Cr₃Si lay about 0.1 to 0.2 eV per atom above measured ones, but those of Pt's alloys with Cr or Fe (CrPt₃, FePt, FePt₃ and Fe₃Pt) lay about as far below.", "r²SCAN can give a metal moments that are too large, or that the real one lacks, and can choose the wrong order."], "caution": "Some of these results are doubtful; see the notes after them.", "values": {"formation_energy_eV_per_atom": -0.623, "energy_above_hull_meV_per_atom": 29, "cohesive_energy_eV_per_atom": 4.88, "band_gap_eV": 0.0, "states_at_fermi_level_per_eV_per_atom": 0.26, "unenhanced_sommerfeld_coefficient_mJ_per_K2_per_mol_of_atoms": 0.61, "density_g_per_cm3": 7.8, "volume_Å3_per_atom": 12.05, "magnetic_order": "antiferromagnetic", "kind_of_order_is_decided_in_this_method": true, "net_moment_μB_per_formula_unit": 0.0, "formation_energy_with_spin_orbit_eV_per_atom": -0.618, "band_gap_with_spin_orbit_eV": 0.0, "states_at_fermi_level_with_spin_orbit_per_eV_per_atom": 0.26, "dimensions_of_bonding": 3, "is_polar": false, "nearest_neighbours_Å": {"Co–Al": 2.44, "Pt–Al": 2.64}, "neighbours": {"Co1": "8 Al (4 at 2.44 and 4 at 2.50 Å) and 5 Co (1 at 2.85 and 4 at 2.87 Å)", "Co2": "8 Al (4 at 2.46 and 4 at 2.47 Å) and 6 Co (1 at 2.82, 1 at 2.85 and 4 at 2.87 Å)", "Pt": "8 Al at 2.64 Å and 4 Pt at 2.87 Å", "Al1": "8 Co at 2.47 Å and 6 Al (2 at 2.81 and 4 at 2.87 Å)", "Al2": "4 Co at 2.44 Å, 4 Pt at 2.64 Å and 5 Al (1 at 2.80 and 4 at 2.87 Å)", "Al3": "8 Co (4 at 2.46 and 4 at 2.50 Å) and 6 Al (1 at 2.80, 1 at 2.81 and 4 at 2.87 Å)"}, "shortest_distances_of_other_pairs_Å": {"Co–Pt": 3.04}, "lowest_mixture_of_other_formulas": [{"formula": "CoAl", "space_group": "Pm-3m", "share_of_atoms": 0.8, "formation_energy_eV_per_atom": -0.537, "structure_is_from": "the Materials Project"}, {"formula": "PtAl", "space_group": "P2_13", "share_of_atoms": 0.2, "formation_energy_eV_per_atom": -1.11, "structure_is_from": "the Materials Project"}], "energy_above_that_mixture_meV_per_atom": 29}, "structure": {"cell": {"a": 2.873, "c": 14.592}, "sites": [["Co", "2g", 0, 0, 0.2081], ["Co", "2g", 0, 0, 0.4033], ["Pt", "1a", 0, 0, 0], ["Al", "1d", 0.5, 0.5, 0.5], ["Al", "2h", 0.5, 0.5, 0.1159], ["Al", "2h", 0.5, 0.5, 0.3077]], "relaxed_in": "r²SCAN", "before_relaxation": {"source": "a calculated one from the Alexandria database", "space_group": "P4/mmm", "cell": {"a": 2.826, "c": 15.323}, "sites": [["Co", "2g", 0, 0, 0.2152], ["Co", "2g", 0, 0, 0.4058], ["Pt", "1a", 0, 0, 0], ["Al", "1d", 0.5, 0.5, 0.5], ["Al", "2h", 0.5, 0.5, 0.1193], ["Al", "2h", 0.5, 0.5, 0.3106]]}}, "notes_on_the_results": {"notes": ["The relaxed crystal is itself among the listed phases, one from Alexandria.", "In its magnetic order, a distortion strains the crystal by up to 1.7%, which is averaged out in the structure that is given.", "Its electrons could fill whole bands, but these overlap the next by at least 0.98 eV."]}, "run_times": {"relaxation_and_ground_state": ["The learned potential PET-OMat, first guess at the structure, which DFT may not use (10 atoms): 11 s on 4 vCPUs (AMD EPYC).", "r²SCAN single point, 14 runs (10 atoms): from 9 s (72 k-points, spin-polarised) to 34 s (392 k-points, spin-polarised, light settings) on 4 vCPUs (AMD EPYC), summing to 5.1 min.", "r²SCAN single point, 23 runs (spin-polarised): from 8 s (20 atoms, 196 k-points, light settings) to 33 s (20 atoms, 392 k-points) on 16 vCPUs (AMD EPYC), summing to 6.8 min.", "r²SCAN relaxation, 11 runs (spin-polarised): from 11 s (10 atoms, 324 k-points, 5 steps) to 53 s (20 atoms, 392 k-points, 5 steps) on 16 vCPUs, summing to 5.0 min.", "r²SCAN single point, 7 runs (20 atoms, spin-polarised, light settings): from 27 s to 2.6 min (both of those: 200 k-points) on 16 vCPUs, summing to 11 min.", "r²SCAN single point (10 atoms, 392 k-points, spin-polarised, light settings): 7.4 min on 4 vCPUs (AMD EPYC).", "r²SCAN single point with band energies (20 atoms, 392 k-points, bands at 188 k-points, spin-polarised): 58 s on 16 vCPUs (AMD EPYC).", "r²SCAN single point with density of states (20 atoms, 72 k-points, 576-point k-mesh for the density of states, spin-polarised): 29 s on 16 vCPUs (AMD EPYC).", "r²SCAN+SOC single point with density of states (20 atoms, 72 k-points, 576-point k-mesh for the density of states): 1.9 min on 16 vCPUs (AMD EPYC).", "Together these used 7.8 vCPU-hours."]}}